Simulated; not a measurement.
{"formula": "LaZrSbO6", "space_group": "P-31c", "property": "effective masses", "method": {"name": "r²SCAN without spin–orbit coupling or phonons, as the bare bands' conductivity masses, averaged over each edge's carriers at 300 K", "program": "The DFT code and BoltzTraP2 26.3.1", "known_error": "We have no test on bands as narrow as its holes', whose masses depend strongly on the functional, and whose real carriers often hop as small polarons, while in our tests the electrons' masses of 12 semiconductors were 8% off HSE06's."}, "notes": ["A carrier's mass is the harmonic mean over directions.", "The distance to the next band is the least at one k-point, among the states within 0.1 eV of the edge.", "The remaining notes are on the crystal's structure and ground state.", "The gap in r²SCAN is typically 20 to 30% too narrow, by our tests."], "structure": {"cell": {"a": 5.422, "c": 10.268}, "sites": [["La", "2b", 0, 0, 0], ["Zr", "2c", "1/3", "2/3", 0.25], ["Sb", "2d", "2/3", "1/3", 0.25], ["O", "12i", 0.0158, 0.3753, 0.6422]], "relaxed_in": "r²SCAN", "starting_structure": "a calculated one from the Alexandria database"}, "values": {"electron_mass_mₑ": 0.99, "electron_masses_by_direction_mₑ": {"in the ab plane": 0.7, "along c": 5.0}, "electron_density_of_states_mass_mₑ": 1.2, "effective_density_of_conduction_states_at_300_K_per_cm3": 3.2e+19, "conduction_bottom_at": "Γ", "distance_to_the_next_conduction_band_eV": 0.0, "hole_mass_mₑ": 5.8, "hole_masses_by_direction_mₑ": {"in the ab plane": 5.4, "along c": 6.8}, "hole_density_of_states_mass_mₑ": 8.6, "effective_density_of_valence_states_at_300_K_per_cm3": 6.3e+20, "valence_top_at": "M", "distance_to_the_next_valence_band_eV": 0.0}, "ground_state": {"method": "r²SCAN", "program": "dft", "energy_above_hull_meV_per_atom": 48, "magnetic_order": "none"}, "run_times": {"this_property": ["r²SCAN single point with band energies (18 atoms, 48 k-points, bands at 35 k-points): 11 s on 4 vCPUs (AMD EPYC).", "r²SCAN single point with band energies, 4 runs (18 atoms, 48 k-points): from 17 s (bands at 238 k-points) to 25 s (bands at 320 k-points) on 16 vCPUs (AMD EPYC), summing to 85 s.", "BoltzTraP2, band interpolation and Boltzmann transport (18 atoms, 10 bands, 439 irreducible k-points): 8 s on 4 vCPUs (AMD EPYC).", "Together these used 24 vCPU-minutes."]}}